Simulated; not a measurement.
{"formula": "TlCoCl3", "space_group": "P6_3/mmc", "property": "infrared spectrum", "method": {"name": "r²SCAN+U (U = 2.3 eV on Co), from the harmonic vibrations at Γ and the Born charges, with those charges from Berry phases, and with the electronic permittivity in HSE06", "program": "dft", "known_error": "In our tests of r²SCAN on 200 measured infrared and Raman lines of 41 crystals, half of the frequencies were within 1.6% and nine in ten within 7%, soft ones worst, but no intensity was compared with a measurement; none of those tests was on a magnet."}, "notes": ["By symmetry, the optical modes are A1g + E1g + 3E2g, seen in Raman spectra alone; 2A2u + 3E1u, seen in infrared spectra alone; and A2g + 2B1g + B1u + 2B2u + 2E2u, seen in neither.", "Only a few kinds of bond are examined in naming a mode's motion, so it may also stretch others.", "The magnetic order has less symmetry than the atoms, and the modes are averaged over its domains, so any splitting that it causes is left out.", "The lines are at their harmonic, transverse frequencies. Stability away from Γ wasn't calculated. Intensities are areas, averaged over directions and for a mole of the formula as it's written. A relative one has the largest as 100, and is null where symmetry forbids the line. Brackets give the direction of the field that is absorbed. Only the main shares of the kinetic energy are given.", "The values leave out spin–orbit coupling.", "The remaining notes are on the crystal's structure and ground state.", "A real form can lie above another if it is made at high pressure or temperature. DFT can also misrank two forms, as r²SCAN puts rutile above anatase, and hcp Co above bcc.", "In our tests on five chlorides and bromides, the gap in r²SCAN with a U was up to 1.5 eV too narrow.", "r²SCAN+U can choose the wrong magnetic order, or give one to a crystal that really has none."], "caution": "Some of these results are doubtful; see the notes after them.", "structure": {"cell": {"a": 6.941, "c": 5.931}, "sites": [["Tl", "2c", "1/3", "2/3", 0.25], ["Co", "2a", 0, 0, 0], ["Cl", "6h", 0.8379, 0.6758, 0.25]], "relaxed_in": "r²SCAN+U (U = 2.3 eV on Co)", "starting_structure": "a calculated one from the Materials Project"}, "values": {"infrared_active_lines": 5, "strongest_line_cm-1": 157, "its_intensity_km_per_mol": 274, "total_intensity_km_per_mol": 732, "highest_polar_longitudinal_frequency_cm-1": 279, "lines": [{"frequency_cm-1": 17, "symmetry": "A2u (∥ c)", "relative_intensity": 12, "raman_active": false, "kinetic_energy": "Tl 45%, Cl 37%, Co 18%"}, {"frequency_cm-1": 20, "symmetry": "B1g", "relative_intensity": null, "raman_active": false, "kinetic_energy": "Tl 100%"}, {"frequency_cm-1": 23, "symmetry": "A2g", "relative_intensity": null, "raman_active": false, "kinetic_energy": "Cl 100%"}, {"frequency_cm-1": 24, "symmetry": "E2g", "relative_intensity": null, "raman_active": true, "kinetic_energy": "Tl 100%"}, {"frequency_cm-1": 26, "symmetry": "E1u (⊥ c)", "relative_intensity": 40, "raman_active": false, "kinetic_energy": "Tl 45%, Cl 40%, Co 15%"}, {"frequency_cm-1": 114, "symmetry": "E2g", "relative_intensity": null, "raman_active": true, "kinetic_energy": "Cl 100%"}, {"frequency_cm-1": 114, "symmetry": "E2u", "relative_intensity": null, "raman_active": false, "kinetic_energy": "Co 73%, Cl 27%"}, {"frequency_cm-1": 115, "symmetry": "E1g", "relative_intensity": null, "raman_active": true, "kinetic_energy": "Cl 100%"}, {"frequency_cm-1": 116, "symmetry": "B1u", "relative_intensity": null, "raman_active": false, "kinetic_energy": "Cl 100%"}, {"frequency_cm-1": 157, "symmetry": "A2u (∥ c)", "relative_intensity": 100, "raman_active": false, "kinetic_energy": "Co 66%, Cl 34%", "motion": "stretches Co–Cl"}, {"frequency_cm-1": 157, "symmetry": "E1u (⊥ c)", "relative_intensity": 20, "raman_active": false, "kinetic_energy": "Cl 80%, Co 20%"}, {"frequency_cm-1": 183, "symmetry": "E2g", "relative_intensity": null, "raman_active": true, "kinetic_energy": "Cl 100%", "motion": "stretches Co–Cl"}, {"frequency_cm-1": 186, "symmetry": "B2u", "relative_intensity": null, "raman_active": false, "kinetic_energy": "Co 65%, Cl 35%"}, {"frequency_cm-1": 194, "symmetry": "E2u", "relative_intensity": null, "raman_active": false, "kinetic_energy": "Cl 73%, Co 27%", "motion": "stretches Co–Cl"}, {"frequency_cm-1": 222, "symmetry": "B1g", "relative_intensity": null, "raman_active": false, "kinetic_energy": "Cl 100%"}, {"frequency_cm-1": 247, "symmetry": "E1u (⊥ c)", "relative_intensity": 95, "raman_active": false, "kinetic_energy": "Cl 51%, Co 49%", "motion": "stretches Co–Cl"}, {"frequency_cm-1": 276, "symmetry": "A1g", "relative_intensity": null, "raman_active": true, "kinetic_energy": "Cl 100%", "motion": "stretches Co–Cl"}, {"frequency_cm-1": 283, "symmetry": "B2u", "relative_intensity": null, "raman_active": false, "kinetic_energy": "Cl 65%, Co 35%", "motion": "stretches Co–Cl"}]}, "ground_state": {"method": "r²SCAN+U", "program": "dft", "energy_above_hull_meV_per_atom": 14, "magnetic_order": "antiferromagnetic"}, "notes_on_the_results": {"notes": ["Those differ slightly, which adds to the error of any difference between the runs, and can by itself fail a check.", "The field's k-mesh was a little too coarse. So HSE06's response is corrected by half of the change that PBEsol+U shows from that mesh to a converged one, since HSE06's electronic permittivity changed by about that share in our tests. Uncorrected, the mean electronic permittivity is 3.69. In our tests HSE06's electronic permittivity was 5% below the measured one in MnO, and 7 to 25% below PBEsol+U's in four oxides.", "The second strongest line, at 247 cm⁻¹, is 95% as strong as the strongest, so a small error could make them change places.", "The Born charges, as means over directions and each element's atoms, are 1.90 for Tl, 2.11 for Co and −1.34 for Cl. A line's dipole needn't follow from the mean Born charges, since their principal values run from 1.81 to 2.71 for Co.", "The polar mode at 17 cm⁻¹ is so soft that a small error in the forces would move it far.", "The lowest vibration at Γ, at 17 cm⁻¹, is too near zero to tell whether the crystal would distort.", "The remaining notes are on the crystal's structure and ground state.", "The crystal lies 14 meV per atom above another structure of this formula, one from the Materials Project in space group Pbca."]}, "run_times": {"this_property": ["r²SCAN+U finite-difference Γ-point phonons with their ground state (20 atoms, 36 k-points, spin-polarised): 3.7 min on 16 vCPUs (AMD EPYC).", "r²SCAN+U single point with Berry-phase polarisation, 13 runs (20 atoms, 75 k-points, spin-polarised): 25 s to 2.7 min each on 16 vCPUs, summing to 16 min.", "HSE06 single point (20 atoms, 12 k-points, spin-polarised): 4.7 min on 16 vCPUs (AMD EPYC).", "HSE06 DFPT permittivity and Born charges with their ground state (20 atoms, 12 k-points, spin-polarised): 38 min on 32 vCPUs (Intel Xeon).", "PBEsol+U single point, 4 runs (20 atoms, spin-polarised): from 16 s (24 k-points) to 24 s (12 k-points, light settings) on 4 vCPUs, summing to 82 s.", "PBEsol+U single point (20 atoms, 80 k-points, spin-polarised): 19 s on 16 vCPUs (Intel Xeon).", "PBEsol+U search for the lowest filling of the orbitals, 2 runs (20 atoms, 8 k-points, spin-polarised, light settings): 40 s to 3.9 min each on 4 vCPUs.", "PBEsol+U single point with band energies, 2 runs (20 atoms, 80 k-points, spin-polarised): 19 s (bands at 32 k-points) and 20 s (bands at 75 k-points) on 16 vCPUs (AMD EPYC).", "PBEsol+U DFPT permittivity and Born charges with their ground state (20 atoms, 12 k-points, spin-polarised): 2.3 min on 16 vCPUs (Intel Xeon).", "PBEsol+U DFPT permittivity and Born charges with their ground state (20 atoms, 36 k-points, further k-points of its own for the field's response, spin-polarised): 5.5 min on 16 vCPUs (Intel Xeon).", "Together these used 30 vCPU-hours."]}}